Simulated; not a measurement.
{"formula": "YPo", "space_group": "Fm-3m", "property": "electron–phonon coupling and superconductivity", "method": {"name": "An attempt at harmonic phonons and their coupling to the electrons by linear response in r²SCAN, without spin–orbit coupling", "program": "dft", "known_error": "In our tests, several metals that have been made had an imaginary phonon in PBEsol, and of the 48 that didn't, three had one in r²SCAN."}, "notes": ["The second relaxation and the linear response have no dispersion forces.", "The remaining notes are on the crystal's structure and ground state.", "A real form can lie above another if it is made at high pressure or temperature. DFT can also misrank two forms, as r²SCAN puts rutile above anatase, and hcp Co above bcc.", "Nearly all the compounds of Po from which the hull is built are copies of like elements' compounds, so a missing competing phase is likelier than usual."], "structure": {"cell": {"a": 6.304}, "sites": [["Y", "4a", 0, 0, 0], ["Po", "4b", 0.5, 0.5, 0.5]], "relaxed_in": "r²SCAN+rVV10", "starting_structure": "a measured one from the Crystallography Open Database"}, "values": {"electron_phonon_coupling_lambda": null, "superconducting_temperature_K": null}, "ground_state": {"method": "r²SCAN+rVV10", "program": "dft", "energy_above_hull_meV_per_atom": 79, "magnetic_order": "none"}, "notes_on_the_results": {"notes": ["No value is given. In r²SCAN it has an imaginary harmonic phonon, of 5.2i meV at q = (1, 0, 0) in the reciprocal axes of the cell that is given. The crystal may distort, or be held by its atoms' own motion, or the functional may be wrong. In that phonon, Y has 68% of the atoms' mean square displacement and Po 32%. Of the mean square motion between Y and its nearest neighbours (Po), 2% is along the bonds and the rest across them. There were 2 runs, in which the phonons' mesh, the k-points and the Fermi surface's mesh stood for supercells of the following widths. At 13, 40 and 99 Å, a calculated phonon was imaginary, at 1.4i meV. At 18, 36 and 116 Å, a calculated phonon was imaginary, at 5.2i meV. For the linear response, the crystal was first relaxed again in r²SCAN, where its volume is 1.5% larger. Spin–orbit coupling is left out, which may matter with Po.", "The remaining notes are on the crystal's structure and ground state.", "The crystal lies 79 meV per atom above another structure of this formula, one built by analogy with a form of YTe, in space group P-6m2."]}, "run_times": {"this_property": ["r²SCAN single point (2 atoms, 5×5×5 k-mesh): 2 s on 4 vCPUs (Intel Xeon).", "r²SCAN relaxation, 2 runs (2 atoms): 14 s (15×15×15 k-mesh, 2 steps) and 18 s (11×11×11 k-mesh, 6 steps) on 4 vCPUs (Intel Xeon).", "r²SCAN DFPT electron–phonon coupling with its ground state, Boltzmann resistivity and Eliashberg equations, stopped early after an imaginary phonon (2 atoms, 9×9×9 k-mesh, 3×3×3 q-mesh): 3.3 min on 16 vCPUs (AMD EPYC).", "r²SCAN DFPT electron–phonon coupling with its ground state, Boltzmann resistivity and Eliashberg equations, stopped early after an imaginary phonon (2 atoms, 8×8×8 k-mesh, 4×4×4 q-mesh): 65 s on 16 vCPUs (Intel Xeon).", "Together these used 73 vCPU-minutes."]}}